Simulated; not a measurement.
{"formula": "FeGa2SnO6", "space_group": "P1", "property": "Bader charges", "method": {"name": "r²SCAN+U (U = 2.5 eV on Fe), with Bader's analysis of the density", "program": "our DFT code", "known_error": "In our tests on over 100 crystals, our DFT code's and VASP's mean charges of an element differed by 0.01 e in the median, and by about 0.3 e at most, in perchlorates, where our DFT code's match a calculation with all the electrons."}, "notes": ["A Bader charge is not an oxidation state: in a salt it's usually smaller, and in an alloy it also counts how the atoms share the space.", "Our own script averages the atoms' charges, and gives any maximum of the density on a bond between two like atoms of a non-metal or metalloid to those atoms.", "The values leave out spin–orbit coupling.", "The remaining notes are on the crystal's structure and ground state.", "In our tests on oxides, the gap in r²SCAN with a U missed measured ones by 0.5 eV on average, and was about as often too wide as too narrow.", "r²SCAN+U can choose the wrong magnetic order, or give one to a crystal that really has none."], "caution": "The crystal's structure or ground state is in some doubt; see the notes after the results.", "structure": {"cell": {"a": 5.134, "b": 5.171, "c": 5.454, "alpha": 117.47, "beta": 90.78, "gamma": 119.6}, "sites": [["Fe", "1a", 0, 0, 0], ["Ga", "1a", 0.2194, 0.4337, 0.6461], ["Ga", "1a", 0.7201, 0.4366, 0.1453], ["Sn", "1a", 0.5096, 0.0122, 0.5159], ["O", "1a", 0.1001, 0.5277, 0.3406], ["O", "1a", 0.3372, 0.2508, 0.8301], ["O", "1a", 0.4271, 0.24, 0.3302], ["O", "1a", 0.5888, 0.9072, 0.8305], ["O", "1a", 0.8188, 0.9097, 0.3389], ["O", "1a", 0.9246, 0.4998, 0.8301]], "relaxed_in": "r²SCAN+U (U = 2.5 eV on Fe)", "starting_structure": "a calculated one from the Alexandria database"}, "values": {"mean_charges_e": {"Fe": 1.49, "Ga": 1.99, "Sn": 2.54, "O": -1.33}, "mean_basin_volumes_Å3": {"Fe": 9.6, "Ga": 7.3, "Sn": 10.1, "O": 12.0}}, "ground_state": {"method": "r²SCAN+U", "program": "our DFT code", "energy_above_hull_meV_per_atom": 63, "magnetic_order": "ferromagnetic", "kind_of_order_is_decided_in_this_method": false}, "notes_on_the_results": {"notes": ["The remaining notes are on the crystal's structure and ground state.", "The magnetic order is undecided, since the lowest states are too close to rank with confidence.", "The gap depends on the order: in r²SCAN+U and on the same k-points, another state, with opposed spins and no net moment, has a gap that is 0.07 eV wider."]}, "run_times": {"this_property": ["Our DFT code, r²SCAN+U single point with Bader charges (10 atoms, 384 k-points, spin-polarised): 48 s on 16 vCPUs (AMD EPYC)."]}}